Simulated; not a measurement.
{"reaction": "POCl3 + HF → POFCl2 + HCl", "what": "Exchange of Cl in phosphoryl chloride with HF, in the gas", "about": "Each species is calculated as one uncharged molecule in vacuum, in its lowest form found, whatever its form in a real solid, liquid or vapour. Molecules are chosen to fill series, and some have never been made.", "series": ["Exchange of Cl in POCl3 with a co-reactant, in the gas"], "method": {"program": "The DFT code, in Gaussian basis sets, with all electrons and scalar relativity (X2C).", "structures": "Shapes, conformers and spins were searched with the learned potential OrbMol-v2. The lowest few of each spin were then relaxed in PBE0-D3(BJ), which also gave the harmonic vibrations. That used x2c-TZVPPall on C and H, and the energies' basis on other atoms.", "energies": "Single points on those structures, each with a search for lower electronic states, in x2c-TZVPPall (quadruple zeta from K on) with added diffuse functions, and with no counterpoise correction. Open shells are unrestricted, and so is a singlet where that lowers it. Each species has the spin that is lowest in ωB97M-V, which is the main method. ωB97M(2) is a double hybrid.", "CCSD(T)": "On restricted Hartree–Fock orbitals, in x2c-TZVPPall, plus MP2's change on going to x2c-QZVPPall with added diffuse functions. Hf to Hg instead have cc-pwCVTZ-PP and cc-pwCVQZ-PP, with core potentials. The valence is correlated, with any shells just under it, and the rest is frozen. It isn't extrapolated to a complete basis.", "thermal_terms": "An ideal gas at 1 bar, of rigid rotors with PBE0-D3(BJ)'s unscaled harmonic vibrations. The entropy of modes under about 100 cm⁻¹ is damped by Grimme's formula. Only one conformer counts, so entropies and free energies of floppy molecules are rough. All the methods share these terms, and the spin–orbit shift.", "charges_and_bond_orders": "Intrinsic charges and spin populations come from the DFT code's own form of intrinsic atomic orbitals, and bond orders are Wiberg–Mayer indices in similar orbitals.", "spin_orbit_coupling": "Only degenerate radicals' first-order lowering is counted, from their PBE0 orbitals, or for a free atom from the DFT code's built-in PBE atom."}, "check_against_measurements": "On 30 measured exchange enthalpies (nearly all the mean, per ligand, of replacing all of a centre's halides, methyls or hydrides with HF or water), ωB97M-V is off by a mean of 5 kJ/mol (11%), and passes the marks that were set beforehand. Its changes between like molecules are 19% off, and 58 of the 58 clear ones have the right sign. The other methods' mean errors are PBE0-D3(BJ) 15% on 32, r²SCAN-D4 10% on 32, ωB97M(2) 9.7%, CCSD(T) 7.6%. Cases that the two ωB97M functionals were probably fitted to don't count for those.", "check_of_the_search": "Of 139 random reactions that were searched again, with 2.5 times the effort and other random starts, 0 of 263 species and 2 of 32 saddles came out over 4 kJ/mol lower. The largest fall in a barrier was 41 kJ/mol (13%). The reaction enthalpies moved by a mean of 0.1 kJ/mol (0.04%). That leaves out 1 whose repeat hadn't ended.", "products_less_reactants": {"enthalpy_at_298_K_kJ_per_mol": {"ωB97M-V": -52.5, "PBE0-D3(BJ)": -42.3, "r²SCAN-D4": -50.4, "ωB97M(2)": -51.9, "CCSD(T)": -51.2}, "agreement": "The 5 values agree on its sign. They span 10 kJ/mol, or 19% of ωB97M-V's.", "its_parts_kJ_per_mol": {"ωB97M-V electronic energy": -48.4, "spin–orbit shift": 0.0, "PBE0-D3(BJ) zero-point energy": -3.0, "heating to 298 K": -1.2}, "PBE0-D3(BJ)_entropy_at_298_K_J_per_mol_K": 10, "ωB97M-V_Gibbs_energy_at_1_bar_kJ_per_mol": {"298 K": -55, "500 K": -57, "700 K": -59}, "D3(BJ)_dispersion's_part_of_PBE0's_value_kJ_per_mol": 4.5}, "barrier": {"path": "One step, in the reactant's spin, in which one molecule of the co-reactant binds to the centre, and passes a hydrogen to the leaving ligand's donor atom. No other mechanism was searched, and one may be faster. Any complex of the two reactants isn't calculated here. Where a Lewis acid meets a base such as NH3 or H2O, the barrier from their complex can be higher by 100 kJ/mol or more.", "search": "It's the lowest found in 16 tries with the learned potential OrbMol-v2, refined in PBE0-D3(BJ). It was followed downhill to both sides in PBE0-D3(BJ) too.", "check_against_measurements": "This kind of step is unchecked, as the check had no such case. A check on 9 measured activation energies (of β-hydride elimination from alkyls of B, Al and Ga, and of the decay of SiH4, Si2H6 and GeH4) missed its marks, as only 5 gave a saddle in PBE0. With ωB97M-V added for such saddles, 9 of the same cases give one, and ωB97M-V is off by a mean of 10 kJ/mol (6.3%), and most on Si2H6, whose saddle lies under its products. Its changes between like molecules are 83% off, and too few are clear for a verdict.", "from_the_separate_reactants_to_the_saddle_without_tunnelling": {"enthalpy_at_298_K_kJ_per_mol": {"ωB97M-V": 192.7, "PBE0-D3(BJ)": 187.5, "r²SCAN-D4": 170.1, "ωB97M(2)": 202.8, "CCSD(T)": 209.1}, "agreement": "The 5 values agree on its sign. They span 39 kJ/mol, or 20% of ωB97M-V's.", "its_parts_kJ_per_mol": {"ωB97M-V electronic energy": 199.6, "spin–orbit shift": 0.0, "PBE0-D3(BJ) zero-point energy": -2.0, "heating to 298 K": -4.8}, "PBE0-D3(BJ)_entropy_at_298_K_J_per_mol_K": -129, "ωB97M-V_Gibbs_energy_at_1_bar_kJ_per_mol": {"298 K": 231, "500 K": 259, "700 K": 286}, "D3(BJ)_dispersion's_part_of_PBE0's_value_kJ_per_mol": -4.8}, "saddle_in_PBE0-D3(BJ)": {"imaginary_wavenumber_cm⁻¹": 468, "breaking": [{"bond": "F–H", "length_Å": 1.072, "order": 0.43}, {"bond": "P–Cl", "length_Å": 2.443, "order": 0.38}], "forming": [{"bond": "Cl–H", "length_Å": 1.606, "order": 0.41}, {"bond": "P–F", "length_Å": 1.953, "order": 0.29}], "moving_hydrogen's_intrinsic_charge_e": 0.39, "centre's_intrinsic_charge_e": 1.62, "atoms_Å": "P 0.000 0.000 0.000; O 1.091 -0.939 -0.161; Cl 1.370 1.938 0.580; Cl -0.876 0.256 1.788; Cl -1.662 -0.622 -0.968; F 0.069 1.286 -1.468; H 0.744 1.894 -0.898"}}, "rates": {"method": "Transition-state theory for this one path, with no tunnelling or recrossing, for a free precursor molecule in 100 Pa of the co-reactant. It's capped where the step or its reverse would outrun the collisions of hard spheres 5 Å across. Where the two bind by over about 90 kJ/mol, most of the precursor can be held as their complex, and reacts more slowly than this. It's the forward rate alone, in the high-pressure limit, so a small molecule at a reactor's pressure can be far slower, and a surface far faster. The rates aren't checked against measurements, and an error of 10 kJ/mol changes one 8-fold at 300 °C. The methods share their entropies, whose error can be tenfold too, and isn't in the spread.", "200 °C": {"log10_of_the_rate_per_s": {"ωB97M-V": -18.2, "PBE0-D3(BJ)": -17.6, "r²SCAN-D4": -15.7, "ωB97M(2)": -19.3, "CCSD(T)": -20.0}, "spread_across_methods_in_powers_of_ten": 4.3, "in_ωB97M-V": {"set_by": "the saddle", "ΔH_kJ_per_mol": 192, "log10_of_the_prefactor_of_exp(−ΔH/RT)_per_s": 3.0}}, "300 °C": {"log10_of_the_rate_per_s": {"ωB97M-V": -14.4, "PBE0-D3(BJ)": -13.9, "r²SCAN-D4": -12.4, "ωB97M(2)": -15.3, "CCSD(T)": -15.9}, "spread_across_methods_in_powers_of_ten": 3.6, "in_ωB97M-V": {"set_by": "the saddle", "ΔH_kJ_per_mol": 192, "log10_of_the_prefactor_of_exp(−ΔH/RT)_per_s": 3.1}}, "400 °C": {"log10_of_the_rate_per_s": {"ωB97M-V": -11.8, "PBE0-D3(BJ)": -11.4, "r²SCAN-D4": -10.0, "ωB97M(2)": -12.6, "CCSD(T)": -13.1}, "spread_across_methods_in_powers_of_ten": 3.0, "in_ωB97M-V": {"set_by": "the saddle", "ΔH_kJ_per_mol": 192, "log10_of_the_prefactor_of_exp(−ΔH/RT)_per_s": 3.1}}}, "species": [{"species": "POCl3", "name": "phosphoryl chloride", "formula": "Cl3OP", "spin": "singlet", "starts_relaxed": {"by the learned potential": 16, "by DFT, until clearly higher": 3}, "in_PBE0-D3(BJ)": {"bonds_to_the_centre": [{"ligand": "O", "count": 1, "distances_Å": {"P–O": 1.451}, "bond_order": 1.36, "relaxed_force_constant_N_per_m": 1101, "ligand's_intrinsic_charge_e": -0.87}, {"ligand": "Cl", "count": 3, "distances_Å": {"P–Cl": 1.998}, "bond_order": 0.83, "relaxed_force_constant_N_per_m": 298, "ligand's_intrinsic_charge_e": -0.23}], "angles_degrees": {"Cl–P–Cl": [104], "Cl–P–O": [115]}, "centre's_charge_e": {"intrinsic": 1.56, "Bader": 3.17}, "dipole_moment_D": 2.46, "highest_filled_level_eV": -9.48, "orbital_gap_eV": 7.48, "zero_point_energy_kJ_per_mol": 25.8, "entropy_at_298_K_J_per_mol_K": 325, "strongest_harmonic_infrared_bands_[cm⁻¹,km/mol]": [[331, 20], [484, 13], [594, 440], [1339, 143]], "atoms_Å": "P 0.000 0.000 0.000; O 1.058 -0.794 -0.596; Cl 0.427 1.940 0.218; Cl -0.545 -0.573 1.835; Cl -1.717 0.010 -1.022"}}, {"species": "HF", "name": "hydrogen fluoride", "formula": "HF", "smiles": "F", "spin": "singlet"}, {"species": "POFCl2", "name": "dichlorofluorooxophosphorus", "formula": "Cl2FOP", "spin": "singlet", "starts_relaxed": {"by the learned potential": 16, "by DFT, until clearly higher": 3}, "in_PBE0-D3(BJ)": {"bonds_to_the_centre": [{"ligand": "O", "count": 1, "distances_Å": {"P–O": 1.446}, "bond_order": 1.4, "relaxed_force_constant_N_per_m": 1135, "ligand's_intrinsic_charge_e": -0.88}, {"ligand": "F", "count": 1, "distances_Å": {"P–F": 1.546}, "bond_order": 0.64, "relaxed_force_constant_N_per_m": 584, "ligand's_intrinsic_charge_e": -0.5}, {"ligand": "Cl", "count": 2, "distances_Å": {"P–Cl": 1.987}, "bond_order": 0.85, "relaxed_force_constant_N_per_m": 319, "ligand's_intrinsic_charge_e": -0.23}], "angles_degrees": {"Cl–P–Cl": [105], "Cl–P–F": [101, 102], "Cl–P–O": [116], "F–P–O": [115]}, "centre's_charge_e": {"intrinsic": 1.83, "Bader": 3.43}, "dipole_moment_D": 2.39, "highest_filled_level_eV": -9.61, "orbital_gap_eV": 8.17, "zero_point_energy_kJ_per_mol": 29.7, "entropy_at_298_K_J_per_mol_K": 321, "strongest_harmonic_infrared_bands_[cm⁻¹,km/mol]": [[367, 13], [545, 58], [627, 288], [905, 156], [1370, 165]], "atoms_Å": "P 0.000 0.000 0.000; O 0.368 -1.397 -0.069; F -0.021 0.744 -1.354; Cl 1.208 1.159 1.070; Cl -1.825 0.380 0.689"}}, {"species": "HCl", "name": "hydrogen chloride", "formula": "HCl", "smiles": "Cl", "spin": "singlet"}], "run_times": ["search over shapes, conformers and spins, with the learned potential OrbMol-v2, 4 runs (2 to 5 atoms): 9 to 18 s each on 4 vCPUs (AMD EPYC).", "PBE0-D3(BJ) relaxations and vibrations, in the DFT code, 4 runs (2 to 5 atoms): 4 to 116 s each on 4 vCPUs (AMD EPYC).", "single points in four functionals, with PBE0's charges and bond orders, in the DFT code, 5 runs (2 to 7 atoms): 8 to 49 s each on 4 vCPUs (AMD EPYC).", "CCSD(T) in a triple-zeta basis, and MP2 in a quadruple-zeta one, in the DFT code, 3 runs (5 to 7 atoms): 20 to 66 s each on 8 vCPUs (AMD EPYC).", "CCSD(T) in a triple-zeta basis, and MP2 in a quadruple-zeta one, in the DFT code, 2 runs (2 atoms): 3 s each on 4 vCPUs (AMD EPYC).", "search for the saddle point, with the learned potential OrbMol-v2 (7 atoms): 74 s on 4 vCPUs (AMD EPYC).", "PBE0-D3(BJ) saddle search and vibrations, in the DFT code (7 atoms): 416 s on 4 vCPUs (AMD EPYC)."]}